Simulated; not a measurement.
{"formula": "CdV2O6", "space_group": "C2/m", "property": "refractive index and optical absorption", "method": {"name": "r²SCAN by independent particles, moved to HSE06's gap, without excitons, local fields, phonons or spin–orbit coupling", "program": "dft", "known_error": "In our tests on 54 crystals with direct gaps over 1.2 eV, it missed the refractive index measured below the gap by 3% on average, while Abbe numbers were about a quarter too high, and absorption near the edge was often only half the measured."}, "notes": ["The onsets share the error of HSE06's gap. In our tests on 35 oxides of early transition metals to which it gave over 4 eV, HSE06's gap was always wider than the measured one, mostly an edge of absorption, by 1.0 eV on average.", "Coordinates of k are in the reciprocal axes of the conventional cell.", "The remaining notes are on the crystal's structure and ground state.", "In our tests on thirteen oxides of pentavalent V, the gap in r²SCAN was from 13% narrower than the measured one to 30% wider, and more often wider."], "structure": {"cell": {"a": 9.895, "b": 3.593, "c": 7.074, "beta": 102.87}, "sites": [["Cd", "2a", 0, 0, 0], ["V", "4i", 0.2346, 0, 0.674], ["O", "4i", 0.0844, 0, 0.7325], ["O", "4i", 0.2477, 0, 0.3963], ["O", "4i", 0.3605, 0, 0.8777]], "relaxed_in": "r²SCAN", "starting_structure": "a calculated one from the Materials Project"}, "values": {"refractive_index_at_long_wavelengths": 2.1, "electronic_permittivity": 4.42, "refractive_index_at_589_nm": 2.18, "refractive_index_at_589_nm_by_polarisation": {"along b": 2.13, "at 9° from c": 2.13, "nearly perpendicular to the bc plane": 2.26}, "birefringence_at_long_wavelengths": 0.132, "birefringence_at_589_nm": 0.135, "abbe_number": 20, "onset_of_direct_absorption_at_1_per_μm_eV": 4.26, "onset_above_band_gap_eV": 0.12, "onset_of_direct_absorption_at_10_per_μm_eV": 4.46, "direct_absorption_at_589_nm_per_μm": 0, "efficiency_of_an_ideal_solar_cell_0.5_μm_thick_by_direct_absorption_percent": 0.0}, "ground_state": {"method": "r²SCAN", "program": "dft", "energy_above_hull_meV_per_atom": 0, "magnetic_order": "none"}, "notes_on_the_results": {"notes": ["Every transition is moved up by 1.22 eV, which makes the least direct gap 4.15 eV, as in HSE06. That is also its band gap.", "The transition across r²SCAN's least direct gap, at the zone-boundary point k = (0.5, 0.5, 0), is forbidden or nearly so: its Kane energy 2|p|²/m is under 0.01 eV. No transition at that point up to 3.0 eV higher has a mean Kane energy of 1 eV.", "Some polarisation reaches 1 per μm at 4.20 eV, and at 4.42 eV all of them do, a spread of 0.22 eV. The first polarisation lies at 12° from a and the last along b, 90° apart.", "Up to 11 eV, the mean ε₂, smoothed, has peaks of 5.1 at 5.3 eV, 5.8 at 6.1 eV, 6.6 at 6.8 eV and 5.3 at 8.3 eV."]}, "run_times": {"this_property": ["HSE06 single point with band energies (9 atoms, 100 k-points, bands at 5 k-points): 21 s on 16 vCPUs (AMD EPYC).", "r²SCAN single point with independent-particle optics, 2 runs (9 atoms, 162 k-points): 16 s (1 k-point for the optics, 25 empty bands) and 3.9 min (38 empty bands) on 4 vCPUs (AMD EPYC).", "Together these used 22 vCPU-minutes."]}}